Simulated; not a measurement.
{"formula": "TiO(SeO4)", "space_group": "C2/c", "property": "electronic permittivity and Born charges", "method": {"name": "HSE06 perturbation theory, with the ions held, on the structure from r²SCAN", "program": "dft", "known_error": "In our tests of HSE06 on 19 crystals without moments, the electronic permittivity was typically 2% from the measured one, and at worst 35% too low."}, "notes": ["The indices and the reflectance, at normal incidence, hold well below the gap and above the vibrations, and the polarisability is by Clausius and Mossotti's relation. A single permittivity is a mean over directions, and the single index and the reflectance follow from the mean electronic permittivity. The principal indices are listed lowest first, and the birefringence is their spread.", "Tensors have x along a and y in the plane of a and b, and a Born tensor is that of the atom at its site's listed position, with a row for each direction of the field. An element's sites are numbered in the structure's order.", "The remaining notes are on the crystal's structure and ground state.", "In a wide-gap oxide of Ti, V, Nb, Ta, Mo or W, the gap in r²SCAN is typically 0 to 15% below the measured edge of absorption, by our tests."], "caution": "Some of these results are doubtful; see the notes after them.", "structure": {"cell": {"a": 5.321, "b": 14.18, "c": 9.767, "beta": 90.97}, "sites": [["Ti", "4c", 0.25, 0.25, 0], ["Ti", "4e", 0, 0.5926, 0.25], ["Se", "8f", 0.2482, 0.1091, 0.5647], ["O", "8f", 0.0346, 0.1513, 0.9112], ["O", "8f", 0.0477, 0.3041, 0.4055], ["O", "8f", 0.1856, 0.3283, 0.8498], ["O", "8f", 0.2173, 0.4756, 0.3269], ["O", "8f", 0.2361, 0.4303, 0.5938]], "relaxed_in": "r²SCAN", "starting_structure": "a guess, made by putting other elements into another crystal's structure, and relaxing or resizing it with learned potentials"}, "values": {"electronic_permittivity": 3.77, "refractive_index": 1.94, "principal_refractive_indices": [1.832, 1.917, 2.065], "birefringence": 0.232, "reflectance_below_the_gap": 0.102, "electronic_polarisability_Å3_per_formula_unit": 10.5, "electronic_permittivity_tensor": [[3.62, 0, 0.41], [0, 3.67, 0], [0.41, 0, 4.0]], "born_charges_e": [{"site": "Ti1", "mean": 6.39, "tensor": [[6.6, -0.5, 2.22], [-1.06, 5.92, -0.57], [0.88, -2.82, 6.65]]}, {"site": "Ti2", "mean": 6.02, "tensor": [[4.56, 0, 1.16], [0, 5.81, 0], [1.99, 0, 7.7]]}, {"site": "Se", "mean": 4.2, "tensor": [[4.51, 0, -0.26], [-0.35, 4.18, -0.62], [-0.04, -0.35, 3.9]]}, {"site": "O1", "mean": -1.93, "tensor": [[-2.83, -1.33, -0.46], [-1.11, -1.86, -0.44], [-0.22, -0.22, -1.1]]}, {"site": "O2", "mean": -1.89, "tensor": [[-2.72, -1.16, 0.41], [-1.15, -1.85, 0.39], [0.24, 0.09, -1.1]]}, {"site": "O3", "mean": -2.99, "tensor": [[-1.98, 1.57, -1.84], [1.04, -2.69, 1.91], [-1.83, 3.05, -4.31]]}, {"site": "O4", "mean": -1.79, "tensor": [[-1.19, 0.5, -0.27], [0.7, -2.54, 1.06], [-0.43, 1.03, -1.65]]}, {"site": "O5", "mean": -1.79, "tensor": [[-1.36, -0.04, 0.73], [-0.07, -1.1, 0.1], [0.84, -0.1, -2.91]]}]}, "ground_state": {"method": "r²SCAN", "program": "dft", "energy_above_hull_meV_per_atom": 19, "magnetic_order": "none"}, "notes_on_the_results": {"notes": ["Those differ slightly, which adds to the error of any difference between the runs, and can by itself fail a check.", "The field's k-mesh was a little too coarse. So HSE06's response is corrected by two thirds of the change that r²SCAN shows from that mesh to a converged one, since HSE06's electronic permittivity changed by about that share in our tests. Uncorrected, the mean electronic permittivity is 3.70.", "The structure's stability wasn't tested in HSE06. In r²SCAN a vibration at Γ is imaginary, at 63i cm⁻¹.", "The remaining notes are on the crystal's structure and ground state.", "An estimate puts this formula's other structure higher. It rests on a stored DFT result in the DFT code's r²SCAN+rVV10, shifted by a fit to the scale of the DFT code's r²SCAN. Only the shift depends on a structure that a learned potential relaxed."]}, "run_times": {"this_property": ["HSE06 single point (28 atoms, 6 k-points): 22 s on 16 vCPUs (Intel Xeon).", "HSE06 DFPT permittivity and Born charges with their ground state (28 atoms, 6 k-points): 6.5 min on 16 vCPUs (AMD EPYC).", "r²SCAN DFPT permittivity and Born charges with their ground state (28 atoms, 6 k-points): 1.8 min on 16 vCPUs (Intel Xeon).", "r²SCAN DFPT permittivity and Born charges with their ground state (28 atoms, 30 k-points, further k-points of its own for the field's response): 28 s on 16 vCPUs (AMD EPYC).", "Together these used 2.4 vCPU-hours."]}}